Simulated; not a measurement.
{"formula": "Ca6GaN5", "space_group": "P6_3/mcm", "property": "vacancy", "of": {"defect": "Ca vacancy", "charge": 0}, "method": {"name": "r²SCAN supercell, relaxed in a fixed cell", "program": "dft", "known_error": "In 25 pure metals the vacancy's energy was 0.3 eV from the measured one on average and up to 1.1 eV off, and five vacancies other than O's in compounds with a gap were 0.2 to 1.1 eV too low; no alloy or metallic compound was checked, and of magnetic compounds only two oxides, whose O vacancies were 0.3 and 0.9 eV too high."}, "notes": ["It is in a supercell of 72 atoms that repeats every 10.9 Å.", "In the compound the chemical potential of Ca is at most its element's, and wherever it is lower, the vacancy costs less by as much.", "Only the neutral defect was calculated, though in a crystal with a gap a charged one may cost less."], "values": {"formation_energy_with_its_atom_put_in_its_element_eV": 4.72, "the_same_with_no_atom_moved_eV": 6.23, "element_as": "fcc Ca (space group Fm-3m)", "change_of_net_moment_muB": 2.0}, "structure": {"cell": {"a": 6.287, "c": 12.131}, "sites": [["Ca", "12k", 0.4099, 0, 0.1228], ["Ga", "2a", 0, 0, 0.25], ["N", "4d", "1/3", "2/3", 0], ["N", "6g", 0.7036, 0, 0.25]], "relaxed_in": "r²SCAN", "starting_structure": "a calculated one from the Materials Project"}, "ground_state": {"method": "r²SCAN", "program": "dft", "energy_above_hull_meV_per_atom": 0, "magnetic_order": "none"}, "notes_on_the_results": {"notes": ["Relaxing moves the nearest atoms: 5 N by between 0.12 Å inwards and 0.29 Å outwards. That counts only the distance from the site, and the whole move is up to 3.17 Å. The distances that shorten by 0.4 Å or more, to under 3.6 Å, are 1 N–N from 3.76 to 1.24 Å, 1 Ca–N from 2.77 to 2.24 Å, 1 Ca–N from 4.58 to 2.55 Å, 1 Ca–N from 5.55 to 2.60 Å, 1 Ca–N from 4.39 to 2.70 Å, 1 Ca–N from 5.94 to 3.47 Å and 1 more, which may include new bonds.", "The crystal's gap in r²SCAN is 1.07 eV, and the vacancy leaves 1.0 electrons in it, about 0.6 eV above the valence band. Further filled levels lie up to about 0.3 eV above the valence band.", "A learned potential (PET-OMat) gave DFT its first guess, and found no other low minimum by pushing the atoms around this vacancy. Four further starting structures for DFT had a new bond between two of the vacancy's anions. One of those gave the lowest form. Also relaxed: the same site from its first guess, 0.36 eV higher (its largest move is Ca's 0.33 Å); the same site from a starting structure with bonded anions, 2.18 eV higher (its largest move is N's 2.00 Å, its shortest new contact is N–N at 1.42 Å and its highest filled level lies about 0.8 eV above the valence band).", "The remaining notes are on the crystal's structure and ground state.", "At its size, the gap in r²SCAN is typically 20 to 40% too narrow, by our tests, and can be under half the real one."]}, "run_times": {"this_property": ["The learned potential PET-OMat, relaxations of a supercell with a vacancy (71 atoms, 1 defect position): 47 s on 16 vCPUs (AMD EPYC).", "r²SCAN relaxation in a fixed cell, 12 runs (2×2×2 k-mesh): from 42 s (71 atoms, 5 steps) to 2.3 min (71 atoms, 15 steps) on 16 vCPUs (AMD EPYC), summing to 18 min.", "r²SCAN single point, 21 runs (71 atoms, spin-polarised): from 35 s (2×2×2 k-mesh) to 3.1 min (3×3×3 k-mesh) on 16 vCPUs (AMD EPYC), summing to 22 min.", "r²SCAN single point, 2 runs (24 atoms): 12 s (24 k-points) and 14 s (81 k-points) on 4 vCPUs (AMD EPYC).", "Together these used 11 vCPU-hours.", "Its runs, timed or not, include those on the perfect crystal, but not any shared ones behind its element's energy."]}}